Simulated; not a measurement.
{"formula": "Cs2K3NiAs2", "space_group": "P6_3/mmc", "property": "magnetic ground state among collinear orders", "method": {"name": "r²SCAN+rVV10", "program": "dft", "known_error": "On insulators without a U in our tests, it told rightly whether a magnet has a net moment or is an antiferromagnet in 124 of 135, missed measured ordered moments by 0.4 μB on average, and gave an order to 9 of 22 that really have none. Its competing phases and elements may have used any of our builds. Put on one zero, their energies agreed within 0.13 meV per atom in nine of ten, but about one magnetic run in fifty ended in another state."}, "notes": ["The moments are spins alone, and a site's is that within a sphere whose radius is about 0.4 of its atom's shortest bond."], "caution": "Some of these results are doubtful; see the notes after them.", "values": {"magnetic_order": "antiferromagnetic", "kind_of_order_is_decided_in_this_method": false, "net_moment_μB_per_formula_unit": 0.0, "site_moments_μB": {"Ni": [0.78, -0.78], "As": [0.04, -0.04]}, "list_of_orders_from_another_structure_or_filling": [{"order": "spins opposed in 2/3 of the Ni–Ni pairs at 5.75 Å and 1/3 at 10.54 Å", "energy_meV_per_magnetic_atom": -21}, {"order": "spins opposed in 2/3 of the Ni–Ni pairs at 5.75 Å and half at 10.54 Å", "energy_meV_per_magnetic_atom": -19.8}, {"order": "spins opposed in 2/3 of the Ni–Ni pairs at 5.75 Å and 2/3 at 10.54 Å", "energy_meV_per_magnetic_atom": -19.1}, {"order": "parallel spins", "energy_meV_per_magnetic_atom": 0}, {"order": "the ground state's order (spins opposed in none of the Ni–Ni pairs at 5.75 Å and all at 10.54 Å)", "energy_meV_per_magnetic_atom": 9.0}]}, "structure": {"cell": {"a": 5.749, "c": 20.003}, "sites": [["Cs", "4f", "1/3", "2/3", 0.0514], ["K", "2c", "1/3", "2/3", 0.25], ["K", "4e", 0, 0, 0.1592], ["Ni", "2d", "1/3", "2/3", 0.75], ["As", "4f", "1/3", "2/3", 0.6365]], "relaxed_in": "r²SCAN+rVV10", "starting_structure": "a calculated one, made by putting other elements into a structure from the Materials Project or the Crystallography Open Database and relaxing it with the learned potential PET-OMat"}, "ground_state": {"method": "r²SCAN+rVV10", "program": "dft", "energy_above_hull_meV_per_atom": 49}, "notes_on_the_results": {"notes": ["By their coarse meshes of k-points, the list's energies can be several meV off.", "The runs in the list of orders had another structure, spin state or filling of the orbitals than the ground state, so their energies don't measure the coupling of its spins.", "The magnetic order is undecided, since the lowest states are too close to rank with confidence. One of them has a net moment of 1.0 μB per formula unit, and the values are for another. Spins are parallel out to 9.96 Å, and opposed in all of the Ni–Ni pairs at 10.54 Å and in none at 11.50 Å. The spins form alternating (001) layers, 10.0 Å apart.", "This is the lowest state found from seven collinear starts. The list's distances and energies, per Ni, are from rougher runs with fewer k-points, on the structure to which parallel spins first relaxed. With the two compared states relaxed and with the full k-points, this state lies 1.4 meV per Ni below parallel spins. The order that is lowest in the list ends 3.3 meV per Ni above this one. The list leaves out further states, from +6.4 up.", "Parallel spins gain 33 meV per Ni by a distortion that changes the crystal's symmetry, to which an opposed order led, and the comparison allows for that.", "A distortion to a lower symmetry strains the crystal by up to 0.2% and shifts atoms by up to 0.08 Å, which is averaged out in the structure that is given.", "Calculated moments can open a gap as narrow as this crystal's in one that is really a metal, as r²SCAN's do in TaSe₂, though a real gap may also be wider."]}}